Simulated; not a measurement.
{"formula": "Cs2Sr2(CO3)3", "space_group": "I2_13", "property": "second-order optical susceptibility", "method": {"name": "r²SCAN perturbation theory to third order, for the electrons at low frequency with the ions held", "program": "The DFT code, with our own scripts for the figures over directions", "known_error": "In our tests on 17 crystals with gaps over 1.5 eV in r²SCAN, a main entry was typically 15% from the one measured with infrared light and at worst 3 times it, in NaNO₂, and small entries were far rougher."}, "notes": ["The response has local fields but no excitons, and keeps r²SCAN's own gap, which is about 5.3 eV on its k-mesh, though a mesh can miss the band edges.", "d is half of χ⁽²⁾, in Voigt's notation with x, y and z along a, b and c. Symmetry, and Kleinman's at low frequency, gives the entries that aren't listed, and all change sign in the inverted crystal.", "A powder's d is Kurtz and Perry's root mean square over orientations, which ignores phase matching. The largest d is a size, without its sign.", "Miller's ratio is the powder's d over the cube of the mean linear susceptibility.", "A direction in square brackets is a lattice vector's.", "The remaining notes are on the crystal's structure and ground state.", "The gap in r²SCAN is typically 20 to 30% too narrow, by our tests."], "values": {"powder_d_pm_per_V": 0.02, "largest_d_with_pump_and_harmonic_polarised_alike_pm_per_V": 0.03, "light_polarised_for_that_d": "along [111]", "d_pm_per_V": {"d14": 0.03}, "refractive_index": 1.624, "miller_ratio_pm_per_V": 0.005}, "structure": {"cell": {"a": 10.058}, "sites": [["Cs", "8a", 0.305, 0.305, 0.305], ["Sr", "8a", 0.0468, 0.0468, 0.0468], ["C", "12b", 0.3448, 0, 0.25], ["O", "12b", 0.4732, 0, 0.25], ["O", "24c", -0.0037, 0.3612, 0.2818]], "relaxed_in": "r²SCAN", "starting_structure": "a calculated one from the Materials Project"}, "ground_state": {"method": "r²SCAN", "program": "dft", "energy_above_hull_meV_per_atom": 2, "magnetic_order": "none"}, "run_times": {"this_property": ["r²SCAN DFPT Raman tensors and χ⁽²⁾ with their ground state (32 atoms, 2×2×2 k-mesh, further k-points of its own for the field's response): 50 s on 16 vCPUs (AMD EPYC)."]}}